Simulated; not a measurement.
{"formula": "NiSe2", "space_group": "Pa-3", "property": "relaxed structure and ground state", "method": {"name": "HSEsol", "program": "dft", "in_general": "The crystal is relaxed with density functional theory in a plane-wave PAW code, using HSEsol, a hybrid of PBEsol with a quarter of exact exchange at short range, with spin. DFT starts from a learned potential's guess (PET-MAD or PET-OMat) where that lies near the starting structure, and from the starting structure too where the guess goes far. A few collinear magnetic orders are tried wherever a moment survives, and the relaxation keeps the starting symmetry unless such an order lowers it. All this is at 0 K, for perfectly ordered crystals, without zero-point energy, spin–orbit coupling, a Hubbard U or long-range dispersion forces. Here r²SCAN relaxes each crystal first and searches its magnetic orders. HSEsol then relaxes it again on a coarser k-mesh, and its energy is corrected to the usual mesh by the change that r²SCAN shows between the two. In HSE06, where we tested it, that leaves an error of about 2 meV per atom in an insulator, and up to 20 in a metal. Where both functionals give a crystal no moments and a gap of over 0.15 eV, and r²SCAN shows that the coarser mesh displaces its structure, that is corrected in the same way.", "caveats": ["Elemental Ni's magnetic order and energy are in doubt, since its d orbitals have several states. In our tests in HSE06, a ferromagnet of lower symmetry lay 0.05 eV per atom below the cubic one that was compared.", "HSEsol keeps HSE06's screening length, which HSE06's authors chose partly by its agreement with 13 solids' measured band gaps, and this crystal may have been among them."]}, "notes": ["Elemental Ni's magnetic order and energy are in doubt, since its d orbitals have several states. In our tests in HSE06, a ferromagnet of lower symmetry lay 0.05 eV per atom below the cubic one that was compared."], "caution": "Some of these results are doubtful; see the notes after them.", "structure": {"cell": {"a": 5.993}, "sites": [["Ni", "4a", 0, 0, 0], ["Se", "8c", 0.387, 0.387, 0.387]], "relaxed_in": "HSEsol", "starting_structure": "a measured one from the Crystallography Open Database", "before_relaxation": {"space_group": "Pa-3", "cell": {"a": 5.961}, "sites": [["Ni", "4a", 0, 0, 0], ["Se", "8c", 0.38, 0.38, 0.38]]}}, "values": {"volume_Å3_per_atom": 17.94, "density_g_per_cm3": 6.68, "formation_energy_eV_per_atom": -0.548, "band_gap_eV": 1.48, "least_direct_gap_eV": 1.59, "magnetic_order": "antiferromagnetic", "net_spin_moment_μB_per_formula_unit": 0.0, "largest_atomic_spin_moment_μB": 1.41}, "measured": ["Measured at an unlisted temperature: a = 5.961 Å (Adachi et al., Journal of the Physical Society of Japan 26, 631, 1969; COD 1537617). The relaxed volume is 1.6% larger. In the measured cell, the relaxed fractional coordinates put every atom within 0.08 Å of its measured place."], "notes_on_the_results": {"notes": ["Relaxed NiSe₂: space group Pa-3, 12 atoms in the primitive cell, 17.94 Å³ per atom, 6.68 g/cm³", "Neighbours: Ni has 6 Se at 2.51 Å [NiSe₆ octahedron, angles 86 to 94°]. Se has 1 Se at 2.35 Å and 3 Ni at 2.51 Å.", "Formation energy: −0.548 eV per atom, from ferromagnetic fcc Ni (space group Fm-3m) and trigonal Se (space group P3_121).", "Magnetism: antiferromagnetic, with no net moment. Spins are opposed in 2/3 of the Ni–Ni pairs at 4.24 Å and in 1/3 at 5.99 Å. The moments within atomic spheres, whose radii are about 0.4 of each atom's shortest bond and so grow with it, are Ni ±1.41, Se ±0.05 μB. r²SCAN searched the magnetic orders from eight collinear starts, and its best with opposed spins was then relaxed in HSEsol, as were parallel spins. In HSEsol it lies 79 meV per Ni below them. In r²SCAN itself, the best order with opposed spins lies 122 meV per Ni below parallel spins.", "This order shifts atoms by up to 0.01 Å, which is averaged out in the structure above. Before that averaging, Ni has 6 Se at 2.49 to 2.52 Å.", "r²SCAN had relaxed the crystal to 18.31 Å³ per atom.", "In our tests HSE06 gave gaps of over 1 eV to several magnetic chalcogenides of V to Ni that may really be metals. So this one's gap may be false too, and its energy and structure are less sure than usual.", "Band gap (HSEsol): 1.48 eV, indirect. The least direct gap is 1.59 eV. That is in the zone of the magnetic cell, which is twice as large as the crystal's primitive cell and folds its bands. On this structure r²SCAN's gap is 0.35 eV, and its least direct gap is 0.68 eV."], "on_the_method": {"caveats": ["In our tests HSE06 gave gaps of over 1 eV to several magnetic chalcogenides of V to Ni that may really be metals. So this one's gap may be false too, and its energy and structure are less sure than usual."]}}, "run_times": {"this_calculation": ["r²SCAN single point, 7 runs: from 8 s (12 atoms, 128 k-points, light settings) to 88 s (24 atoms, 16 k-points, spin-polarised) on 4 vCPUs (Intel Xeon), summing to 3.1 min.", "r²SCAN single point, 12 runs (spin-polarised): from 11 s (12 atoms, 128 k-points, light settings) to 86 s (24 atoms, 216 k-points) on 16 vCPUs, summing to 6.8 min.", "r²SCAN relaxation, 4 runs (spin-polarised): from 11 s to 68 s (both of those: 12 atoms, 250 k-points, 5 steps) on 16 vCPUs, summing to 2.4 min.", "HSEsol single point, 2 runs (24 atoms, 16 k-points, spin-polarised): 6.3 to 8.0 min each on 32 vCPUs (AMD EPYC).", "HSEsol single point, 2 runs (12 atoms, 32 k-points, spin-polarised): 53 s to 3.0 min each on 16 vCPUs (AMD EPYC).", "PBEsol+U single point, 9 runs (spin-polarised): from 11 s to 35 s (both of those: 24 atoms, 8 k-points) on 4 vCPUs (Intel Xeon), summing to 3.4 min.", "PBEsol+U search for the lowest filling of the orbitals, 2 runs (spin-polarised, light settings): 63 s (24 atoms, 8 k-points) and 5.0 min (12 atoms, 3×3×3 k-mesh) on 4 vCPUs (Intel Xeon).", "PBEsol+U single point, 4 runs (12 atoms, 3×3×3 k-mesh, spin-polarised): 24 s to 1.9 min each on 4 vCPUs (Intel Xeon), summing to 4.7 min.", "HSEsol relaxation (24 atoms, 16 k-points, spin-polarised, 5 steps): 44 min on 32 vCPUs (AMD EPYC).", "HSEsol relaxation (12 atoms, 32 k-points, spin-polarised, 3 steps): 1.7 min on 16 vCPUs (AMD EPYC).", "r²SCAN single point with band energies, 3 runs (24 atoms, 100 k-points, spin-polarised): from 59 s (bands at 30 k-points) to 3.3 min (bands at 44 k-points) on 16 vCPUs, summing to 5.7 min.", "HSEsol single point with band energies (24 atoms, 18 k-points, bands at 6 k-points, spin-polarised): 26 min on 32 vCPUs (AMD EPYC).", "Together these used 52 vCPU-hours."]}}